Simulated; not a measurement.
{"formula": "Au8Zn5Ga", "space_group": "I-4", "property": "relaxed structure and formation energy", "method": {"name": "r²SCAN", "program": "dft", "known_error": "On alloys and other crystals with few anions or none in our tests, it missed measured formation enthalpies by 0.05 eV per atom and volumes by 1.5% on average. Its competing phases and elements may have used any of our builds. Put on one zero, their energies agreed within 0.13 meV per atom in nine of ten, but about one magnetic run in fifty ended in another state."}, "notes": ["The values with spin–orbit coupling rest on a further run, with no atom moved. All the others leave it out.", "The hull is built from a list of measured and predicted phases of these elements, in the same method. Most of those were relaxed by a learned potential and then loosely by DFT, which in a few left the potential's cell as it was.", "In our tests the cohesive energies of 22 transition metals missed by 0.4 eV per atom on average, and a compound carries its elements' errors in proportion.", "The states at the Fermi level are averaged over about 0.1 eV.", "A label such as Au1 counts that element's sites, in the structure's order.", "The formation energy is relative to fcc Au, hcp Zn and α-Ga.", "Our list of phases has no other structure of this formula, so none was compared."], "structure": {"cell": {"a": 7.611, "c": 8.258}, "sites": [["Au", "8g", 0.0716, 0.3288, 0.934], ["Au", "8g", 0.096, 0.1698, 0.2676], ["Zn", "2a", 0, 0, 0], ["Zn", "8g", 0.12, 0.2236, 0.5908], ["Ga", "2c", 0, 0.5, 0.25]], "relaxed_in": "r²SCAN", "before_relaxation": {"source": "a calculated one from the Alexandria database", "space_group": "I-4", "cell": {"a": 7.824, "c": 8.077}, "sites": [["Au", "8g", 0.0704, 0.3295, 0.9276], ["Au", "8g", 0.0928, 0.1735, 0.268], ["Zn", "2a", 0, 0, 0], ["Zn", "8g", 0.1194, 0.2229, 0.595], ["Ga", "2c", 0, 0.5, 0.25]]}}, "values": {"formation_energy_eV_per_atom": -0.12, "energy_above_hull_meV_per_atom": 87, "cohesive_energy_eV_per_atom": 2.8, "band_gap_eV": 0.0, "states_at_fermi_level_per_eV_per_atom": 0.29, "unenhanced_sommerfeld_coefficient_mJ_per_K2_per_mol_of_atoms": 0.68, "density_g_per_cm3": 13.69, "volume_Å3_per_atom": 17.09, "magnetic_order": "none", "formation_energy_with_spin_orbit_eV_per_atom": -0.121, "band_gap_with_spin_orbit_eV": 0.0, "states_at_fermi_level_with_spin_orbit_per_eV_per_atom": 0.29, "dimensions_of_bonding": 3, "is_polar": false, "nearest_neighbours_Å": {"Au–Ga": 2.62, "Au–Zn": 2.62}, "neighbours": {"Au1": "5 Zn at 2.62 to 2.97 Å, 4 Au at 2.82 to 3.05 Å and 1 Ga at 2.97 Å", "Au2": "1 Ga at 2.62 Å, 5 Zn at 2.66 to 2.73 Å and 4 Au at 2.88 to 3.05 Å", "Zn1": "8 Au (4 at 2.62 and 4 at 2.66 Å)", "Zn2": "8 Au at 2.68 to 2.97 Å and 2 Zn at 3.12 Å", "Ga": "8 Au (4 at 2.62 and 4 at 2.97 Å)"}, "shortest_distances_of_other_pairs_Å": {"Zn–Ga": 3.6}, "lowest_mixture_of_other_formulas": [{"formula": "Au5Zn3", "space_group": "Ibam", "share_of_atoms": 0.571, "formation_energy_eV_per_atom": -0.192, "structure_is_from": "the Materials Project"}, {"formula": "AuZn", "space_group": "P2_13", "share_of_atoms": 0.286, "formation_energy_eV_per_atom": -0.232, "structure_is_by_analogy": true}, {"formula": "AuGa", "space_group": "Pnma", "share_of_atoms": 0.143, "formation_energy_eV_per_atom": -0.219, "structure_is_from": "the Materials Project"}], "energy_above_that_mixture_meV_per_atom": 87}, "notes_on_the_results": {"notes": ["DFT reaches this structure both by itself and after a learned potential has taken the relaxation's first steps. No distortion of lower symmetry was looked for, except any that an order of spins or orbitals brings, so the crystal may be unstable against one.", "The AuZn in the mixture lies 10 meV per atom below a measured form, which is in space group Pm-3m (COD 1510322).", "No lower state came from starting with parallel spins."]}, "run_times": {"relaxation_and_ground_state": ["The learned potential PET-MAD, first guess at the structure, which DFT may not use (14 atoms): 13 s on 4 vCPUs (Intel Xeon).", "r²SCAN single point, 3 runs (14 atoms): from 20 s (192 k-points, light settings) to 23 s (32 k-points, spin-polarised) on 4 vCPUs (Intel Xeon), summing to 65 s.", "r²SCAN single point, 3 runs (14 atoms): from 21 s (192 k-points, spin-polarised, light settings) to 44 s (384 k-points) on 16 vCPUs (Intel Xeon), summing to 95 s.", "r²SCAN relaxation, 5 runs (14 atoms): from 11 s (4×4×4 k-mesh, 4 steps) to 44 s (192 k-points, 8 steps) on 16 vCPUs (Intel Xeon), summing to 2.5 min.", "r²SCAN single point with band energies (14 atoms, 192 k-points, bands at 125 k-points): 52 s on 16 vCPUs (Intel Xeon).", "r²SCAN single point with density of states (14 atoms, 108 k-points, 864-point k-mesh for the density of states): 32 s on 16 vCPUs (Intel Xeon).", "r²SCAN+SOC single point with density of states (14 atoms, 108 k-points, 864-point k-mesh for the density of states): 3.0 min on 16 vCPUs (Intel Xeon).", "Together these used 2.3 vCPU-hours."]}}